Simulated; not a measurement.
{"fragment": "Cl", "formula": "Cl", "covered_by": "Si*, 3 in the cell, or 2.6 a nm²", "face": "NiSi(111)", "about": "Part of a network of reactions for the thermal atomic layer deposition of NiSi on itself. The slab was cut from the crystal at rev-vdW-DF2's lattice (a = 5.156, b = 3.364, c = 5.600 Å), and is 8.2 Å thick, with its lowest 57% of atoms held and Ni and Si outermost. In rev-vdW-DF2 it had the lowest surface energy, by only 1 to 3%, of 39 endings of 9 low-index faces that aren't polar, each in its smallest cell, at chemical potentials midway between those of the film's equilibria with its two neighbouring solids. In rev-vdW-DF2's tests of this slab with Cl, CO and an adatom, a finer k-mesh than the energies' moved an energy of adsorption by up to 0.01 eV (0.8%), a wider cell (where the site was the same) by 0.009 eV (0.7%), and more held layers by 0.03 eV (2.3%), where the percentages are of those energies' mean size.", "method": "Plane-wave PAW DFT in our DFT code. rev-vdW-DF2 made the structures and vibrations, from starts that learned potentials proposed, and r²SCAN+rVV10, optB88-vdW and RPBE are single points on those structures. optB88-vdW is close kin to rev-vdW-DF2, so their agreement shows little. RPBE has no dispersion, so it binds large fragments too weakly, to the slab and to each other. A star marks what is adsorbed. Energies are electronic, with no zero-point energy unless they say so. PET-MAD ran with D3 dispersion. The slab is Ni42Si48, with its lowest 51 atoms held, in a cell of 1.16 nm² by 25 Å, with a dipole correction. Its k-mesh is 2×2 shifted for structures and 3×3 shifted for energies, which are extrapolated from a Gaussian smearing of 0.2 eV. Each energy had a search for lower electronic states. rev-vdW-DF2's also tested for a magnet, and the other methods have spin only where it found one. In a bond or a structure the slab's atoms are marked (s) and the layer's (l), and z is from the slab's highest atom under the layer alone. Atoms count as bonded within 1.22 times the sum of their covalent radii plus 0.1 Å, and hollows of different stacking aren't told apart. Wavenumbers are with the slab held still, so by the reduced mass the stretch of a bond to one of its atoms is too low, by up to about half where that atom is much the lighter. The layer is held still too, so the stretch of a heavy atom's bond to one of its light atoms can be several times too low. The layer serves as the surface. Its atoms stay near their places in the lowest arrangement found in which all touch the slab, and none of the slab's moves by over about 1.8 Å. Each energy is taken against that layer alone. Whatever the equation names is added to the whole layer. Whether such a layer would form, or last at a process's temperature, isn't tested here.", "the_layer_alone_in_rev-vdW-DF2": {"copies_by_their_bonds": {"Si to 2 Ni and 3 Si": 3}}, "known_errors": ["Against 9 binding energies of H, O and small molecules on Ru, Rh and Ir, derived from measurements, the mean absolute error was 0.33 eV (29% of the mean size) in rev-vdW-DF2, 0.49 (43%) in r²SCAN+rVV10, 0.33 (29%) in optB88-vdW and 0.29 (25%) in RPBE. In rev-vdW-DF2, all of them were too strong. RPBE's error is mostly that of NH₃ and two alkanes, which it binds too weakly or not at all. In rev-vdW-DF2, 7 differences between them of over 0.2 eV (0.61 on average) were 25% off, and 100% had the right sign. So rev-vdW-DF2 missed our pass mark (0.2 eV and 25%, with differences under 50% off and 85% right in sign). Trends between faces are barely tested. No measured case had a halogen, a precursor or a large ligand, or was on Mo or a compound.", "That check is of clean faces. Among spectators only two values were checked, water's binding among O on Ru and CO's barrier to burning among O on Rh (with 0.44 of a layer, against the measured 0.5), and the mean absolute error was 0.18 eV (20% of the mean size) in rev-vdW-DF2, 0.33 (37%) in r²SCAN+rVV10, 0.18 (21%) in optB88-vdW and 0.27 (30%) in RPBE. These are too few for a pass.", "A lower arrangement may exist. A fragment that is no step's reactant has seldom had such a start.", "Of 161 random states and tops on covered faces, a search twice as long from another seed found one lower by over 0.1 eV for 29 (18%), by 1.12 eV at most, and only a higher one for 25. It found one for 1 of the 2 that had none.", "In 14 random cases with no spin in the narrower cells, VASP's r²SCAN+rVV10 gave the saddles' heights over their two ends within 0.008 eV of this program's on average (1.0% of their mean size), and 0.04 eV at worst."], "search": "The learned potential PET-MAD relaxed 32 starts. Another learned potential relaxed the lowest again, with more starts. DFT relaxed 3 of the proposed structures.", "reaction": "Cl(g) → Cl*", "its_energy_eV": {"covered": {"rev-vdW-DF2": -3.51, "r²SCAN+rVV10": -3.61, "optB88-vdW": -3.49, "RPBE": -3.17, "range": "0.44 eV, 13% of their mean size (0.12 eV without RPBE)", "signs": "agree"}, "clean": {"rev-vdW-DF2": -3.84, "r²SCAN+rVV10": -3.98, "optB88-vdW": -3.82, "RPBE": -3.45}}, "rise_from_the_clean_face_eV": {"rev-vdW-DF2": 0.33, "r²SCAN+rVV10": 0.37, "optB88-vdW": 0.33, "RPBE": 0.28, "range": "0.09 eV, 27% of their mean size (0.04 eV without RPBE)", "signs": "agree"}, "in_rev-vdW-DF2": {"bonded": "Cl to 1 Si", "bonded_on_the_clean_face": "Cl to 1 Si", "bonds_to_the_slab_Å": {"Cl1–Si(l)": [2.1]}, "bader_charge_e": -0.73, "work_function_eV": {"the_layer_alone": 4.85, "with_it": 5.04}, "structure_Å": "Cl1 0.00 0.00 2.47; Si(l) 0.08 -0.90 0.57"}, "run_times": ["a search for a fragment's layers with the learned potential PET-MAD (111 atoms): 1,681 s on 16 vCPUs (AMD EPYC).", "anneals by molecular dynamics, and relaxations with a learned potential, and not DFT (93 atoms): 109 s on one shared H100.", "relaxations with a learned potential, and not DFT, 2 runs (93 to 94 atoms): 1 to 6 s each on one shared H100.", "rev-vdW-DF2 relaxation of a slab in our DFT code, 5 runs (93 to 94 atoms): 56 to 83 s each on 16 vCPUs (AMD EPYC).", "rev-vdW-DF2 single point on a slab in our DFT code, with a search for lower electronic states, 3 runs (93 to 94 atoms): 19 to 1,082 s each on 16 vCPUs (AMD EPYC, Intel Xeon).", "a search for a fragment's poses with the learned potential PET-MAD (94 atoms): 141 s on 16 vCPUs (Intel Xeon).", "r²SCAN+rVV10 single point on a slab in our DFT code, with a search for lower electronic states, 2 runs (93 to 94 atoms): 116 to 167 s each on 16 vCPUs (AMD EPYC).", "optB88-vdW single point on a slab in our DFT code, with a search for lower electronic states, 2 runs (93 to 94 atoms): 39 s each on 16 vCPUs (AMD EPYC).", "RPBE single point on a slab in our DFT code, with a search for lower electronic states, 2 runs (93 to 94 atoms): 47 to 56 s each on 16 vCPUs (AMD EPYC, Intel Xeon).", "rev-vdW-DF2 force constants of an adsorbate by finite differences in our DFT code (94 atoms): 188 s on 16 vCPUs (Intel Xeon)."]}